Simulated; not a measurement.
{"series": "Ions by the loss of Cp from MCp(CO)(NMe3), in the gas", "what_changes": "the central atom, M", "about": "These values are gathered from the members' own records, and the series may have further members that aren't given here. A pair of members is compared in the methods that have both. The methods disagree on it if two put it in opposite orders, each by more than any stated margin, and it's otherwise too close to tell if one is within that margin. Signs are counted likewise. A percentage is null where the mean size is within the margin. Agreement between methods doesn't show that they're right.", "quantities": [{"quantity": "the threshold at 0 K of dissociative attachment, with the electron on what is lost, in eV", "methods_and_checks": ["A threshold is the least energy that an electron has to bring for the parts at rest, with no barrier or resonance calculated, and a negative one means that the step gives out energy. Single points in PySCF, in a triple-zeta basis with diffuse functions (quadruple zeta for CCSD(T)), on ωB97X-D3(BJ) structures, with a shared spin–orbit shift and, unless the value is vertical, zero-point energy. A member may never have been made. Each ion has the lowest form that any start reached. Other isomers weren't searched for, and may lie lower. Thresholds of attachment aren't checked against measurements."], "members": [{"member": "e⁻ + CoCp(CO)(NMe3) → Co(CO)(NMe3) + Cp⁻", "note": "The methods disagree on the spin of CoCp(CO)(NMe3): the singlet is lower in r²SCAN-D4 and B2GP-PLYP-D3(BJ), by up to 1.24 eV. The relaxed CoCp(CO)(NMe3) is taken as the triplet in every method. In the reference determinant of B2GP-PLYP-D3(BJ), CoCp(CO)(NMe3) is a mixture of spins (⟨S²⟩ is 2.52, against 2.00 for a pure triplet), which makes B2GP-PLYP-D3(BJ) less sure. Its own record has more doubts.", "ωB97M-V": 1.18, "PBE0-D3(BJ)": 1.16, "r²SCAN-D4": 1.09, "B2GP-PLYP-D3(BJ)": 1.0}, {"member": "e⁻ + RhCp(CO)(NMe3) → Rh(CO)(NMe3) + Cp⁻", "ωB97M-V": 1.19, "PBE0-D3(BJ)": 1.23, "r²SCAN-D4": 1.32, "B2GP-PLYP-D3(BJ)": 1.36}, {"member": "e⁻ + IrCp(CO)(NMe3) → Ir(CO)(NMe3) + Cp⁻", "ωB97M-V": 1.24, "PBE0-D3(BJ)": 1.26, "r²SCAN-D4": 1.19, "B2GP-PLYP-D3(BJ)": 1.35}], "agreement": {"margin": 0.05, "all methods": {"on_each_member's_sign": {"agree": 3, "disagree": 0}, "on_each_pair's_order": {"agree": 1, "disagree": 0, "too_close_to_tell": 2}}, "PBE0-D3(BJ) against ωB97M-V": {"on_each_member's_sign": {"agree": 3, "disagree": 0}, "on_each_pair's_order": {"agree": 1, "disagree": 0, "too_close_to_tell": 2}, "mean_difference": 0.0133, "mean_absolute_difference_as_percent_of_the_mean_size": 2.2, "mean_absolute_difference_in_changes_between_members_as_percent_of_their_mean_size": null}, "r²SCAN-D4 against ωB97M-V": {"on_each_member's_sign": {"agree": 3, "disagree": 0}, "on_each_pair's_order": {"agree": 1, "disagree": 0, "too_close_to_tell": 2}, "mean_difference": -0.00333, "mean_absolute_difference_as_percent_of_the_mean_size": 7.5, "mean_absolute_difference_in_changes_between_members_as_percent_of_their_mean_size": null}, "B2GP-PLYP-D3(BJ) against ωB97M-V": {"on_each_member's_sign": {"agree": 3, "disagree": 0}, "on_each_pair's_order": {"agree": 1, "disagree": 0, "too_close_to_tell": 2}, "mean_difference": 0.0333, "mean_absolute_difference_as_percent_of_the_mean_size": 12.7, "mean_absolute_difference_in_changes_between_members_as_percent_of_their_mean_size": null}}}, {"quantity": "the threshold at 0 K of dissociative ionisation, in eV", "methods_and_checks": ["A threshold is the least energy that an electron has to bring for the parts at rest, with no barrier or resonance calculated, and a negative one means that the step gives out energy. Single points in PySCF, in a triple-zeta basis with diffuse functions (quadruple zeta for CCSD(T)), on ωB97X-D3(BJ) structures, with a shared spin–orbit shift and, unless the value is vertical, zero-point energy. A member may never have been made. Each ion has the lowest form that any start reached. Other isomers weren't searched for, and may lie lower. The check that follows covers only the members that are marked as within it. On 16 measured thresholds of dissociative ionisation (of halomethanes, three hydrides and three carbonyls), ωB97M-V is off by a mean of 0.25 eV (2.1%), which passes the limit of 3% that was set beforehand, as do its trends."], "members": [{"member": "e⁻ + CoCp(CO)(NMe3) → Co(CO)(NMe3)⁺ + Cp + 2 e⁻", "note": "The methods disagree on the spin of CoCp(CO)(NMe3): the singlet is lower in r²SCAN-D4 and B2GP-PLYP-D3(BJ), by up to 1.24 eV. The relaxed CoCp(CO)(NMe3) is taken as the triplet in every method. The double hybrid lies 0.63 eV outside the other functionals' range for this value. Either side may be wrong, as where one determinant describes a species badly. Its own record has more doubts.", "ωB97M-V": 8.45, "PBE0-D3(BJ)": 8.44, "r²SCAN-D4": 8.73, "B2GP-PLYP-D3(BJ)": 7.81}, {"member": "e⁻ + RhCp(CO)(NMe3) → Rh(CO)(NMe3)⁺ + Cp + 2 e⁻", "note": "The singlet of Rh(CO)(NMe3)⁺ lies too close to its triplet to be sure of its spin.", "ωB97M-V": 9.46, "PBE0-D3(BJ)": 9.45, "r²SCAN-D4": 9.67, "B2GP-PLYP-D3(BJ)": 10.01}], "agreement": {"margin": 0.05, "all methods": {"on_each_member's_sign": {"agree": 2, "disagree": 0}, "on_each_pair's_order": {"agree": 1, "disagree": 0}}, "PBE0-D3(BJ) against ωB97M-V": {"on_each_member's_sign": {"agree": 2, "disagree": 0}, "on_each_pair's_order": {"agree": 1, "disagree": 0}, "mean_difference": -0.01, "mean_absolute_difference_as_percent_of_the_mean_size": 0.1, "mean_absolute_difference_in_changes_between_members_as_percent_of_their_mean_size": 0.0}, "r²SCAN-D4 against ωB97M-V": {"on_each_member's_sign": {"agree": 2, "disagree": 0}, "on_each_pair's_order": {"agree": 1, "disagree": 0}, "mean_difference": 0.245, "mean_absolute_difference_as_percent_of_the_mean_size": 2.7, "mean_absolute_difference_in_changes_between_members_as_percent_of_their_mean_size": 6.9}, "B2GP-PLYP-D3(BJ) against ωB97M-V": {"on_each_member's_sign": {"agree": 2, "disagree": 0}, "on_each_pair's_order": {"agree": 1, "disagree": 0}, "mean_difference": -0.045, "mean_absolute_difference_as_percent_of_the_mean_size": 6.6, "mean_absolute_difference_in_changes_between_members_as_percent_of_their_mean_size": 117.8}}}]}